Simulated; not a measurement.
{"formula": "Bi4Te5Se", "space_group": "C2/m", "property": "Seebeck coefficient against doping and temperature", "of": {"carriers": "electrons"}, "method": {"name": "Boltzmann equation at a constant relaxation time, on HSE06's bands with spin–orbit coupling, as our own script fitted them to its levels and r²SCAN's", "program": "The DFT code and BoltzTraP2 26.3.1", "known_error": "In our tests on five undoped semimetals at 300 K, it had the wrong sign in two, and missed the measured coefficients by 8 to 79 μV/K, while it gave another, Fe₂VAl, a false gap of about 1 eV. In later tests with the DFT code on ScAs and WSi₂, whose bands overlap by over 1 eV, it had the right signs, and missed their small coefficients by up to 7 μV/K. Our only test on a doped crystal whose bands overlap by over 0.1 eV in r²SCAN was Cu₃SbSe₄, which is really a semiconductor, and there it missed measured coefficients by up to 370 μV/K. Our checks add no k-points between the lines that a note describes, so a value can occasionally be off by several times what they show, above all where many bands cross near an edge, as in a supercell."}, "notes": ["Each mass is that of one parabolic band with as many electrons and the same conductivity or Seebeck coefficient. Those are of the electrons alone, and count the undoped crystal's own among them.", "The values without an axis are for grains of all orientations side by side. In so low a symmetry the axes are the conductivity's principal ones, which are found anew at each doping and temperature.", "While one sign of carrier conducts, the coefficient depends on how the relaxation time changes with energy, and not on its length. The second set of values has scattering in proportion to the density of states, which in doped crystals missed measurements by more, nearly always falling short, and sometimes had the wrong sign. Among undoped semimetals it had the measured sign in CoSi, NbP, NbAs, TaAs and ScAs, but on r²SCAN's bands not in Fe₂VAl.", "Doping only moves the Fermi level in the static crystal's bands, which is crude at 10²¹ per cm³. Phonon drag and polarons are left out, and whether the crystal can be so doped or so heated isn't calculated."], "caution": "Some of these results are doubtful; see the notes after them.", "values": {"net_doping_per_cm3": [1e+18, 1e+19, 1e+20, 1e+21], "seebeck_coefficient_microvolt_per_K": {"300 K": [-22, -22, -25, -23], "600 K": [-30, -31, -37, -46], "900 K": [-42, -43, -49, -63]}, "seebeck_coefficient_with_scattering_by_density_of_states_microvolt_per_K": {"300 K": [-56, -55, -45, -2], "600 K": [-73, -72, -64, -7], "900 K": [-76, -75, -69, -16]}, "seebeck_coefficient_by_axis_microvolt_per_K": {"best conducting": {"300 K": [-21, -21, -20, -20], "600 K": [-31, -32, -34, -39], "900 K": [-43, -43, -46, -55]}, "second": {"300 K": [-28, -29, -36, -27], "600 K": [-38, -39, -49, -51], "900 K": [-54, -54, -62, -71]}, "third": {"300 K": [15, 14, 5, -31], "600 K": [50, 48, 27, -64], "900 K": [61, 59, 38, -88]}}, "conductivity_over_relaxation_time_1e18_per_ohm_m_s": {"300 K": [24, 24, 27, 72], "600 K": [28, 28, 30, 72], "900 K": [33, 33, 35, 72]}, "conductivity_over_relaxation_time_by_axis_1e18_per_ohm_m_s": {"best conducting": {"300 K": [45, 45, 49, 110], "600 K": [49, 49, 52, 110], "900 K": [55, 55, 58, 110]}, "second": {"300 K": [24, 24, 28, 100], "600 K": [31, 31, 34, 100], "900 K": [40, 40, 42, 100]}, "third": {"300 K": [2.7, 2.7, 2.6, 7.1], "600 K": [3.3, 3.3, 3.2, 7.4], "900 K": [4.4, 4.4, 4.2, 7.7]}}, "undoped_seebeck_coefficient_microvolt_per_K": {"300 K": -22, "600 K": -30, "900 K": -42}, "undoped_seebeck_coefficient_with_scattering_by_density_of_states_microvolt_per_K": {"300 K": -56, "600 K": -73, "900 K": -76}, "undoped_seebeck_coefficient_by_axis_microvolt_per_K": {"best conducting": {"300 K": -21, "600 K": -31, "900 K": -43}, "second": {"300 K": -28, "600 K": -38, "900 K": -53}, "third": {"300 K": 15, "600 K": 50, "900 K": 61}}, "undoped_conductivity_over_relaxation_time_1e18_per_ohm_m_s": {"300 K": 24, "600 K": 28, "900 K": 33}, "undoped_conductivity_over_relaxation_time_by_axis_1e18_per_ohm_m_s": {"best conducting": {"300 K": 45, "600 K": 49, "900 K": 55}, "second": {"300 K": 24, "600 K": 31, "900 K": 40}, "third": {"300 K": 2.7, "600 K": 3.4, "900 K": 4.4}}, "undoped_carriers_of_each_sign_per_cm3": {"300 K": 1.4e+20, "600 K": 1.9e+20, "900 K": 2.6e+20}, "fermi_level_above_the_conduction_band_bottom_eV": {"300 K": [0.17, 0.17, 0.2, 0.51], "600 K": [0.19, 0.19, 0.21, 0.5], "900 K": [0.21, 0.22, 0.24, 0.49]}, "conductivity_mass_in_electron_masses": {"300 K": [0.25, 0.25, 0.26, 0.39], "600 K": [0.27, 0.27, 0.28, 0.39], "900 K": [0.3, 0.3, 0.31, 0.4]}, "seebeck_mass_in_electron_masses": {"300 K": [0.6, 0.6, 0.59, 0.78], "600 K": [0.58, 0.58, 0.58, 0.78], "900 K": [0.6, 0.6, 0.6, 0.76]}, "highest_power_factor_over_relaxation_time_1e10_W_per_m_K2_s": {"300 K": 4.0, "600 K": 15, "900 K": 29}, "doping_at_that_power_factor_per_cm3": {"300 K": 1e+21, "600 K": 1e+21, "900 K": 1e+21}, "seebeck_coefficient_at_that_power_factor_microvolt_per_K": {"300 K": -23, "600 K": -46, "900 K": -63}, "overlap_of_these_bands_eV": 0.34}, "structure": {"cell": {"a": 19.264, "b": 4.36, "c": 8.583, "beta": 103.84}, "sites": [["Bi", "4i", 0.1726, 0, 0.5785], ["Bi", "4i", 0.484, 0, 0.2442], ["Te", "2a", 0, 0, 0], ["Te", "4i", 0.3309, 0, 0.6853], ["Te", "4i", 0.3305, 0, 0.1561], ["Se", "2c", 0, 0, 0.5]], "relaxed_in": "r²SCAN+rVV10", "starting_structure": "a calculated one from the Alexandria database"}, "ground_state": {"method": "r²SCAN+rVV10", "program": "dft", "energy_above_hull_meV_per_atom": 99, "magnetic_order": "none"}, "notes_on_the_results": {"notes": ["The bands are r²SCAN's, corrected by a fit to HSE06's own levels at 48 k-points. Near the edges the fit misses a point that is left out of it by about 11 meV, on average.", "The bands have an overlap of 0.34 eV, against an overlap of 0.33 eV in r²SCAN with spin–orbit coupling. A narrow gap or an overlap can change much with the method, and these results with it.", "Within 0.3 eV of their bottom, the conduction bands have minima at the zone-boundary point k = (1, 0, 0) (one valley), at Γ (one valley, 0.03 eV higher) and at the zone-boundary point k = (0.5, 0.5, 0) (2 valleys, 0.09 eV higher). Here k is in the reciprocal axes of the conventional cell. Valleys with a barrier of under 15 meV between them count as one. Where two bands cross, the interpolation can make the crossing look like a valley.", "The sums count the calculated bands' states within 1.2 eV of the band edges, with BoltzTraP2's limit on the Fermi function's argument (fd._FD_XMAX) set to 60. For the second set, our script finds the mean squared velocity at each energy in bins of 0.005 meV, on up to eight randomly shifted k-meshes.", "BoltzTraP2 interpolated the bands from 2,184 k-points that symmetry leaves distinct, and misses further points near the edges by about 1 meV. The crystal's lattice planes lie up to 9.4 Å apart, so each k-point near a band edge was put on a line of 12 across the zone, at right angles to those planes. As a check, the sums were repeated with lines of half as many, and with a Fourier series that is smoother from one line to the next, and on a coarser mesh of the interpolated bands, each time with other random shifts. That changes the given tables of Seebeck coefficients and conductivities by 3% or less, with a coefficient's size taken as at least 86 μV/K and at most 500.", "If the real crystal has a gap, even HSE06 may leave it too narrow or closed, since the structure was relaxed without one, which can move the bonds that set it.", "The undoped crystal's own electrons and holes change the coefficient by 10 μV/K or more up to 10²⁰ per cm³ at 300 K, up to 10²⁰ at 600 K and up to 10²⁰ at 900 K, and the second set's often at heavier doping and lower temperature too. Those values hang on the overlap, and on giving electrons and holes the same relaxation time.", "The undoped values hang on the overlap, and the coefficient above all on the assumption that electrons and holes have the same relaxation time.", "The highest power factor is sought among the dopings of 10¹⁷ to 10²¹ per cm³ that give the coefficient the carriers' own sign, and leave the Fermi level within 0.5 eV of the overlap. At 300, 600 and 900 K it is still rising at one of those limits. At 300, 600 and 900 K its coefficient is under 100 μV/K in size, so the carriers' own conduction of heat would leave a poor thermoelectric.", "The remaining notes are on the crystal's structure and ground state.", "The ground state's bands, in r²SCAN+rVV10, touch or overlap only slightly, and that functional can close a real gap."]}, "run_times": {"this_property": ["r²SCAN single point (10 atoms, 36 k-points): 9 s on 4 vCPUs (AMD EPYC).", "r²SCAN single point (10 atoms, 288 k-points): 14 s on 16 vCPUs (AMD EPYC).", "r²SCAN single point with band energies, 2 runs (10 atoms, 135 k-points): 12 s (bands at 52 k-points) and 19 s (bands at 196 k-points) on 16 vCPUs (AMD EPYC).", "r²SCAN+SOC single point with band energies, 16 runs (10 atoms, 160 k-points): from 33 s (bands at 6 k-points) to 89 s (bands at 91 k-points) on 16 vCPUs, summing to 17 min.", "Gaussian-process model of a hybrid's correction to the bands, 4 runs: 2 to 4 s each on 4 vCPUs (AMD EPYC), summing to 12 s.", "HSE06+SOC single point with band energies, 4 runs (10 atoms, 15 k-points, light settings): from 71 s to 78 s (both of those: bands at 12 k-points) on 32 vCPUs (AMD EPYC), summing to 4.9 min.", "r²SCAN+SOC single point with band energies, 14 runs (10 atoms, 160 k-points): from 72 s (bands at 99 k-points) to 3.0 min (bands at 100 k-points) on 16 vCPUs (Intel Xeon), summing to 30 min.", "BoltzTraP2, band interpolation and Boltzmann transport, 2 runs (10 atoms, 9 bands, 2,184 irreducible k-points): 1.8 to 1.9 min each on 16 vCPUs.", "BoltzTraP2, band interpolation and Boltzmann transport, 2 runs (10 atoms, 9 bands): 42 s (2,184 irreducible k-points) and 71 s (1,567 irreducible k-points) on 4 vCPUs (AMD EPYC).", "BoltzTraP2, band interpolation and search for valleys (10 atoms, 9 bands, 796 irreducible k-points): 29 s on 4 vCPUs (AMD EPYC).", "Together these used 17 vCPU-hours."]}}